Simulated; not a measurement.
{"formula": "Pb2ZrTiO6", "space_group": "Cc", "property": "band gap", "method": {"name": "HSE06, without phonons or spin–orbit coupling, but for the values that name the coupling", "program": "dft", "known_error": "In our tests on 25 oxides of early transition metals to which it gave 2 to 4 eV, HSE06 missed the measured gap, mostly an edge of absorption, by 0.4 eV on average, and was usually too wide."}, "notes": ["The change that spin–orbit coupling makes to the gap is from HSE06 made self-consistent with it.", "HSE06's band edges weren't searched for again with the coupling, so its gap with that may really be narrower."], "caution": "The crystal's structure or ground state is in some doubt; see the notes after the results.", "structure": {"cell": {"a": 11.705, "b": 11.533, "c": 8.105, "beta": 90.77}, "sites": [["Pb", "4a", -0.0133, 0.0025, -0.0033], ["Pb", "4a", 0, 0.4952, 1], ["Pb", "4a", 0.2409, 0.2572, 0.0017], ["Pb", "4a", 0.2436, 0.2557, 0.4918], ["Zr", "4a", 0.0159, 0.2474, 0.7294], ["Zr", "4a", 0.2653, 0.0022, 0.2283], ["Ti", "4a", 0.0086, 0.246, 0.2319], ["Ti", "4a", 0.2611, 0.4982, 0.2378], ["O", "4a", 0.0338, 0.2599, 0.9815], ["O", "4a", 0.0393, 0.2432, 0.4643], ["O", "4a", 0.1518, 0.1338, 0.2075], ["O", "4a", 0.1592, 0.3785, 0.7105], ["O", "4a", 0.1631, 0.3767, 0.2227], ["O", "4a", 0.1607, 0.1377, 0.7253], ["O", "4a", 0.2842, 0.4972, 0.9678], ["O", "4a", 0.2923, 0.0151, 0.4749], ["O", "4a", 0.4057, 0.3729, 0.7128], ["O", "4a", 0.4068, 0.1192, 0.2029], ["O", "4a", 0.4039, 0.3874, 0.2187], ["O", "4a", 0.4163, 0.1241, 0.729]], "relaxed_in": "r²SCAN", "starting_structure": "a calculated one from the Open Quantum Materials Database"}, "values": {"band_gap_eV": 3.84, "gap_type": "direct", "valence_top_at": "Γ", "conduction_bottom_at": "Γ", "least_direct_gap_eV": 3.84, "band_gap_with_spin_orbit_eV": 3.59, "least_direct_gap_with_spin_orbit_eV": 3.59}, "ground_state": {"method": "r²SCAN", "program": "dft", "energy_above_hull_meV_per_atom": 31, "band_gap_eV": 3.08, "band_gap_with_spin_orbit_eV": 2.96, "magnetic_order": "none"}, "notes_on_the_results": {"notes": ["The remaining notes are on the crystal's structure and ground state.", "Another structure of this formula, one from the Materials Project in space group P4mm, lies 10 meV per atom below the crystal.", "The ground state's band edges weren't searched for again with spin–orbit coupling, so its gap with that may be too wide."]}, "run_times": {"this_property": ["HSE06 single point with band energies (40 atoms, 12 k-points, bands at 4 k-points): 68 s on 16 vCPUs (AMD EPYC).", "HSE06 single point (40 atoms, 8 k-points): 28 s on 16 vCPUs (AMD EPYC).", "HSE06+SOC single point (40 atoms, 8 k-points): 2.6 min on 32 vCPUs (AMD EPYC).", "Together these used 1.8 vCPU-hours."]}}